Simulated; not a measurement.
{"formula": "ZrCu2Zn9", "space_group": "P6/mmm", "property": "electric field gradients and quadrupole couplings", "method": {"name": "r²SCAN", "program": "dft", "known_error": "In our tests on 74 crystals, 83 quadrupole couplings of various elements lay typically 10% from the measured ones, and within 25% four times in five, though small ones can be far off."}, "notes": ["The gradients are for atoms at rest. Vzz is the tensor's principal value of largest size. A coupling is the size of eQVzz/h, for the isotope's tabulated quadrupole moment Q (Stone, IAEA, INDC(NDS)-0833, 2021). A site's number counts its element's sites in the structure's order."], "caution": "Some of these results are doubtful; see the notes after them.", "values": {"sites": {"Zr": {"Vzz_1e21_V_per_m2": -2.97, "asymmetry": 0.0, "isotope": "91Zr", "quadrupole_coupling_size_MHz": 12.6, "highest_NQR_line_MHz": 3.79}, "Cu": {"Vzz_1e21_V_per_m2": 1.31, "asymmetry": 0.0, "Vzz_axis": "along c", "isotope": "63Cu", "quadrupole_coupling_size_MHz": 6.96, "highest_NQR_line_MHz": 3.48}, "Zn1": {"Vzz_1e21_V_per_m2": -5.87, "asymmetry": 0.0, "isotope": "67Zn", "quadrupole_coupling_size_MHz": 17.3, "highest_NQR_line_MHz": 5.19}, "Zn2": {"Vzz_1e21_V_per_m2": -3.58, "asymmetry": 0.28, "isotope": "67Zn", "quadrupole_coupling_size_MHz": 10.6, "highest_NQR_line_MHz": 3.12}}}, "structure": {"cell": {"a": 8.386, "c": 2.824}, "sites": [["Zr", "1a", 0, 0, 0], ["Cu", "2c", "1/3", "2/3", 0], ["Zn", "3f", 0.5, 0, 0], ["Zn", "6m", 0.182, 0.364, 0.5]], "relaxed_in": "r²SCAN", "starting_structure": "a calculated one from the Alexandria database"}, "ground_state": {"method": "r²SCAN", "program": "dft", "energy_above_hull_meV_per_atom": 65, "magnetic_order": "none"}, "notes_on_the_results": {"notes": ["By Löwdin's projections, Cu's d orbitals hold 9.82 electrons, and dxy + dx²−y² − (dxz + dyz)/2 − dz² is −0.04, with z along the axis of Vzz. These counts move charge from anions to cations, so they compare only between sites with like neighbours, and to about 0.03 electron. A positive imbalance makes Vzz more positive, but uneven p orbitals, which aren't counted, often outweigh it.", "At Zr, Zn1 and Zn2, a coarser mesh of k-points may change the gradient by up to a quarter, or by 0.04 × 10²¹ V/m² where it is small.", "The remaining notes are on the crystal's structure and ground state.", "Another structure of this formula, one from Alexandria in space group I4_1/amd, lies 53 meV per atom below the crystal."]}, "run_times": {"this_property": ["r²SCAN single point with electric field gradients (12 atoms, 1,408 k-points): 18 s on 16 vCPUs (Intel Xeon).", "r²SCAN single point with electric field gradients (12 atoms, 612 k-points): 26 s on 4 vCPUs (Intel Xeon).", "r²SCAN single point (12 atoms, 648 k-points): 67 s on 4 vCPUs (Intel Xeon).", "Together these used 11 vCPU-minutes."]}}